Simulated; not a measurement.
{"formula": "Rb2SbBr6", "space_group": "Fm-3m", "property": "Bader charges", "method": {"name": "r²SCAN+rVV10, with Bader's analysis of the density", "program": "our DFT code", "known_error": "In our tests on over 100 crystals, our DFT code's and VASP's mean charges of an element differed by 0.01 e in the median, and by about 0.3 e at most, in perchlorates, where our DFT code's match a calculation with all the electrons."}, "notes": ["A Bader charge is not an oxidation state: in a salt it's usually smaller, and in an alloy it also counts how the atoms share the space.", "Our own script averages the atoms' charges, and gives any maximum of the density on a bond between two like atoms of a non-metal or metalloid to those atoms.", "Electrons between the atoms, as in an electride, count as an atom's unless the density has a maximum there.", "The values leave out spin–orbit coupling."], "caution": "The crystal's structure or ground state is in some doubt; see the notes after the results.", "structure": {"cell": {"a": 10.608}, "sites": [["Rb", "8c", 0.25, 0.25, 0.25], ["Sb", "4a", 0, 0, 0], ["Br", "24e", 0.2525, 0, 0]], "relaxed_in": "r²SCAN+rVV10", "starting_structure": "a measured one from the Crystallography Open Database"}, "values": {"mean_charges_e": {"Rb": 0.87, "Sb": 1.57, "Br": -0.55}, "mean_basin_volumes_Å3": {"Rb": 29.3, "Sb": 17.3, "Br": 37.1}}, "ground_state": {"method": "r²SCAN+rVV10", "program": "our DFT code", "energy_above_hull_meV_per_atom": 0, "magnetic_order": "none"}, "notes_on_the_results": {"notes": ["The remaining notes are on the crystal's structure and ground state.", "The crystal's relaxation began in space group I4_1/amd with 36 atoms in the primitive cell, and ended within 0.03 Å of the higher symmetry of space group Fm-3m.", "By the formula's charges, its Sb has a partly filled s shell, so in the real crystal those ions may split into two valences and open a gap. In our tests BaBiO₃, SrBiO₃ and BiO₂ were metals with one Bi site, but had gaps in lower forms with two."]}, "run_times": {"this_property": ["Our DFT code, r²SCAN+rVV10 single point with Bader charges (9 atoms, 7×7×7 k-mesh): 15 s on 4 vCPUs (AMD EPYC)."]}}